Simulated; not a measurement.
{"kind": "a ferroelectric domain wall's energy and its barrier to moving", "material": "CuBr", "phase": "wurtzite (P6₃mc), whose non-polar parent has flat hexagonal layers. That phase is assumed, and needn't be the stable one, nor switch in practice", "condition": "a bulk crystal strained across its polar axis, by +3% in both directions, with c relaxed, as in a film", "wall": "180° wall on (10-10), the zigzag inversion boundary IDB*", "method": "Plane-wave PAW DFT at 0 K, with no applied field and no zero-point energy, in our DFT code, whose builds are named with the runs below. The main method is r²SCAN+rVV10, on whose forces the structures were relaxed. The periodic cell has 36 sites and two walls, and is 32 Å long. Its first two vectors are the single domain's, and its third was free, under that domain's own stress, so that the energies are enthalpies. The two domains were joined at a plane and relaxed, from 3 starts. The learned potential PET-MAD then relaxed 15 shaken or shifted copies of one wall, and DFT tried 1 of the other forms that it found. In these soft halides the lower structures that such a search finds are mostly no single flat wall, as further rows reverse or cations leave their columns, though some are another form of one. So the wall was kept as the plain join relaxed, in every method. The step is a climbing elastic band of 7 images, on which one wall moves by 3.52 Å to its next like place, everywhere at once. PET-MAD relaxed 4 starting paths, and DFT 2 of them, with steps that the potential proposed. All that was done again in r²SCAN and PBEsol, each from its own relaxed crystal. The values in LDA and HSE06 are single points on the main method's structures, stretched to each one's own lattice, which tend to agree better than separate relaxations would. Our DFT code's energies are on a 3×5×1 k-mesh through Γ, where the relaxations had it shifted, at a cutoff of 450 eV (360 in HSE06). Its search for lower electronic states was on for each of those points, which were closed shells, without spin. A real wall moves far more easily, by small nuclei and with the help of heat.", "numerical_checks": "In a few early wurtzites and PbTiO₃, VASP's wall energies and barriers on the same structures lay within 3% of these. In 19 walls a search three times as wide changed no energy by over 0.1%, and lowered no barrier by over 3.4 mJ/m² (7%). In short cells of 17 wurtzites and PbTiO₃ the RPA's wall energies lay 3 to 14% over r²SCAN's, and its barriers within 9%. In AgI, CuI and CuBr its energies were 25 to 290% higher, and its barriers up to 41%. In nine fluorites its energies lay within 3%, but for the Pbca wall's, which were about 10 mJ/m² (35 to 71%) lower, and its barriers were up to 54% higher. In longer cells GaN's values moved by under 1%, and the energy and barrier of PbTiO₃'s 90° wall by 1.5 and 11%.", "series": ["The 180° wall on (10-10), the zigzag inversion boundary IDB*, in bulk CuBr that is strained across its polar axis, changing the biaxial strain"], "lab_check": "No measured barrier or binding energy was found, nor any directly measured wall energy, so those are unchecked. The main method met five of six marks on walls' structure and gap, which were set beforehand. At GaN's (10-10) wall one domain's Ga layers lie 7.5 pm along c from the other's N layers, against a measured 8 ± 1 (7% less), and the wall expands by 4.7 pm, against 0 ± 4, which is the miss (1.7% of the planes' spacing; Labat et al., doi:10.1021/acsnano.5b03857). That plane is lower than (11-20), as is seen. The gap there is unchanged within 0.4%, where luminescence suggests a fall of 0.55% (arXiv:1607.04036). That met its mark only barely, so small changes of a gap shouldn't be trusted. In GaN with 31% Sc, the steps between facing columns are 2% larger for the metals, and 15% smaller for N, than those imaged in a film that its authors modelled at that share (arXiv:2312.08645).", "doubts": ["Some of these results are doubtful; see the notes after them."], "wall_energy_mJ_per_m2": {"r²SCAN+rVV10": 18.6, "r²SCAN": 21.7, "PBEsol": 16.6, "LDA": 25.9, "HSE06": 68.1}, "lower_structures_that_aren't_counted": "The search, or a dip in a band, lowered the cell by 9 mJ/m² in PBEsol, so the plain join is only metastable there.", "barrier_to_one_step_mJ_per_m2": {"r²SCAN+rVV10": 46.4, "r²SCAN": 49.5, "PBEsol": 51.1, "LDA": 75.6, "HSE06": 104.0}, "agreement": "The methods agree on the sign of the wall's energy, and span 76% of the largest value. The methods agree on the sign of the barrier, and span 55% of the largest value.", "frame": "The wall lies in the xy plane, with the domain A above it and B below, and a step moves it upwards, so that B grows. From the non-polar parent, A's cations are shifted against its anions towards +x, and B's towards −x, and at a 90° wall both towards +z as well. A row is a line of atoms along x.", "in_r²SCAN+rVV10": {"single_domain": {"lattice_Å": {"a": 4.07, "c": 6.362}, "tensile_stress_GPa": {"a": 2.1, "c": 0.0}, "change_of_polarisation_as_the_wall_passes_by_Berry_phases_µC_per_cm2": 53.6}, "expansion_across_the_wall_pm": -5, "offset_of_A's_cation_lattice_from_B's_along_x_and_y_pm": [170, 0], "rows_across_the_wall": {"columns": "element, height above the wall (Å), shift along x (Å) from the middle of its three anions in the basal plane and the two along c", "rows": ["Cu -5.9 -0.730", "Cu -4.7 -0.724", "Cu -2.4 -0.723", "Cu -1.2 -0.797", "Cu 1.2 0.796", "Cu 2.3 0.724", "Cu 4.7 0.722", "Cu 5.9 0.731", "Cu 8.2 0.725"]}, "bonds_and_charges": {"about": "An ion's neighbours are the counter-ions within 1.27 times the mean of its three shortest bonds.", "in_a_domain": {"Cu": {"ions_by_number_of_neighbours": {"4": 2}, "shortest_mean_longest_bond_Å": [2.454, 2.458, 2.461], "least_and_most_Bader_charge": [0.53, 0.54]}, "Br": {"least_and_most_Bader_charge": [-0.54, -0.53]}}, "within_2.9_Å_of_the_wall": {"Cu": {"ions_by_number_of_neighbours": {"4": 4}, "shortest_mean_longest_bond_Å": [2.448, 2.465, 2.491], "least_and_most_Bader_charge": [0.52, 0.54]}, "Br": {"least_and_most_Bader_charge": [-0.54, -0.52]}}, "the_same_at_the_top_of_the_step": {"Cu": {"ions_by_number_of_neighbours": {"3": 1, "4": 2}, "shortest_mean_longest_bond_Å": [2.373, 2.464, 2.501], "least_and_most_Bader_charge": [0.51, 0.52]}, "Br": {"least_and_most_Bader_charge": [-0.53, -0.51]}}}, "step": {"wall's_area_in_the_cell_Å2": 25.9, "images'_energies_meV": [0, 39, 77, 53, 10, 54, 77, 39, 0], "share_of_the_step's_dipole_by_formal_charges": [0.0, 0.03, 0.17, 0.41, 0.5, 0.59, 0.83, 0.96, 1.0], "furthest_move": "Cu, by 1.62 Å", "order": "The cell's 2 moving rows go one after another."}}, "in_r²SCAN": {"lattice_Å": {"a": 4.102, "c": 6.404}, "tensile_stress_GPa": {"a": 2.1, "c": 0.0}, "change_of_polarisation_as_the_wall_passes_by_Berry_phases_µC_per_cm2": 52.9}, "in_PBEsol": {"lattice_Å": {"a": 4.054, "c": 6.316}, "tensile_stress_GPa": {"a": 2.3, "c": 0.0}, "change_of_polarisation_as_the_wall_passes_by_Berry_phases_µC_per_cm2": 54.2}, "band_edges": {"about": "On the k-mesh, with the potentials lined up in the middles of the domains.", "r²SCAN+rVV10": {"gap_of_a_single_domain_eV": 0.868, "gap_of_the_cell_with_walls_eV": 0.867, "shifts_of_its_valence_and_conduction_edges_eV": [-0.03, -0.03]}, "HSE06": {"gap_of_a_single_domain_eV": 2.169, "gap_of_the_cell_with_walls_eV": 2.144, "shifts_of_its_valence_and_conduction_edges_eV": [-0.03, -0.05]}}, "structure_in_r²SCAN+rVV10": {"about": "The atoms within 5.5 Å of the plane where the domains were joined, in Å.", "cell": [[6.362, 0.0, 0.0], [0.0, 4.07, 0.0], [0.0, 2.035, 31.616]], "atoms": ["Cu 2.362 0.000 -4.629", "Br -0.093 0.000 -4.713", "Cu -0.823 0.000 -2.376", "Br 3.086 0.000 -2.286", "Cu 2.335 2.035 -1.062", "Br -0.109 2.035 -1.212", "Cu 0.900 2.035 1.064", "Br 3.345 2.035 1.213", "Cu 4.061 4.070 2.375", "Br 0.151 4.070 2.291", "Cu 0.872 4.071 4.635", "Br 3.328 4.071 4.711"]}, "notes_on_the_results": {"doubts": ["The values are those of the plain join, though the search found a lower structure in at least one functional.", "A barrier is its band's top over that join, and the images can step over a well. "]}, "run_times": ["r²SCAN+rVV10 relaxation of the unit cell in our DFT code, with starts or steps proposed by the learned potential PET-MAD, and its Berry phases, 2 runs (4 atoms): 40 to 62 s each on 8 vCPUs (AMD EPYC, Intel Xeon).", "r²SCAN+rVV10 relaxations and elastic bands of a clean wall in our DFT code, with starts or steps proposed by the learned potential PET-MAD (36 atoms): 1,662 s on 16 vCPUs (Intel Xeon).", "r²SCAN+rVV10 single points in our DFT code, with a search for lower electronic states (36 atoms): 130 s on 16 vCPUs (Intel Xeon 6975P-C).", "LDA relaxation of the unit cell in our DFT code, with starts or steps proposed by the learned potential PET-MAD, and its Berry phases, 2 runs (4 atoms): 61 to 103 s each on 8 vCPUs (AMD EPYC, Intel Xeon).", "LDA single points in our DFT code, with a search for lower electronic states (36 atoms): 17 s on 16 vCPUs (AMD EPYC 9R45).", "HSE06 relaxation of the unit cell in our DFT code, with starts or steps proposed by the learned potential PET-MAD, 2 runs (4 atoms): 50 to 84 s each on 8 vCPUs (AMD EPYC, Intel Xeon).", "HSE06 single points in our DFT code, with a search for lower electronic states (36 atoms): 23 s on one H100.", "r²SCAN relaxation of the unit cell in our DFT code, with starts or steps proposed by the learned potential PET-MAD, and its Berry phases, 2 runs (4 atoms): 36 to 80 s each on 8 vCPUs (AMD EPYC, Intel Xeon).", "r²SCAN relaxations and elastic bands of a clean wall in our DFT code, with starts or steps proposed by the learned potential PET-MAD (36 atoms): 462 s on 16 vCPUs (AMD EPYC).", "r²SCAN single points in our DFT code, with a search for lower electronic states (36 atoms): 599 s on 16 vCPUs (Intel Xeon).", "PBEsol relaxation of the unit cell in our DFT code, with starts or steps proposed by the learned potential PET-MAD, and its Berry phases, 2 runs (4 atoms): 38 to 64 s each on 8 vCPUs (AMD EPYC, Intel Xeon).", "PBEsol relaxations and elastic bands of a clean wall in our DFT code, with starts or steps proposed by the learned potential PET-MAD, 2 runs (36 atoms): 440 to 1,025 s each on 16 vCPUs (Intel Xeon, Intel Xeon 6975P-C).", "PBEsol single points in our DFT code, with a search for lower electronic states (36 atoms): 28 s on 16 vCPUs (AMD EPYC)."]}